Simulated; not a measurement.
{"material": "amorphous Hf₈₀Y₂₀ oxynitride with 47% N", "family": "amorphous high-κ oxides", "design": {"base": "Hf", "second": "Y", "second_percent": 20, "third": null, "third_percent": 0, "fourth": null, "fourth_percent": 0, "nitrogen": 47}, "nominal_atomic_percent": {"Hf": 31.52, "N": 28.48, "O": 32.12, "Y": 7.88}, "method": "One cell of this glass, which learned potentials quenched from the melt and DFT then relaxed. One cell's values scatter about the glass's. Springs kept the hot anions from pairing. So fast a quench leaves more disorder than a real glass has, and the composition may really crystallise or unmix. VASP then calculated the cells in r²SCAN+rVV10 at one k-point, without spin. A cell counts as relaxed if no force is over 0.15 eV/Å. A learned potential proposes how the ions follow a strain or a field, and directions in which it slides are pinned. That can leave one cell's modulus a fifth too high. The moduli are Voigt's averages, an upper bound. Neighbours are counted within 1.32 times the cation's usual distance to its three nearest anions, and their means are over the cations. The mean bond length averages each kind of bond's median. The formation energy is from the elements' crystals and molecules, whose runs had their own cutoff and k-meshes, with no correction. The electrons' responses are plain r²SCAN's. The spectrum is of independent electrons on a finer mesh, with the empty bands raised by HSE06's shift. Tauc's line is fitted where α is 30,000 to 200,000 per cm, and no gap is given where it ends well below the cells' lowest transitions. The index is at 633 nm, from ε∞ in a finite field, with that spectrum's dispersion.", "check_against_measurements": {"summary": "Against measurements on dense films and bulk glasses of oxides and oxynitrides, this method's mean error, and its root-mean-square error in a change, were: density 1% low and 5% (45 cases); Young's modulus 18% low and 21% (29 cases); index 1% high and 3% (34 cases); dielectric constant κ 3% low and 37% (76 cases); Tauc gap 13% low and 23% (31 cases, and 1 with no value). Over amorphous materials of all sorts, they were 1% high and 2% for 50 bond lengths, and 1% high and 13% for 53 coordination numbers. No formation energy or thermal conductivity was compared.", "properties": {"density": {"bar": "met", "least_change_taken_as_resolved": "12%"}, "Young's modulus": {"bar": "missed, with an error in a change of 21% (23% among films), against a bar of 11% and 64% for predicting no change", "least_change_taken_as_resolved": "26%"}, "refractive index": {"bar": "missed, with an error in a change of 4.1% among films, against a bar of 3.5% and 19% for predicting no change", "least_change_taken_as_resolved": "7%"}, "dielectric constant κ": {"bar": "missed, with an error in a change of 37% (45% among films), against a bar of 15% and 90% for predicting no change", "least_change_taken_as_resolved": "57%"}, "Tauc gap": {"bar": "missed, with an error in a change of 23%, against a bar of 9% and 39% for predicting no change", "least_change_taken_as_resolved": "26%"}, "mean bond length": {"bar": "missed, with an error in a change of 2.7% among films, against a bar of 2% and 22% for predicting no change", "least_change_taken_as_resolved": "4%"}, "mean coordination number": {"bar": "missed, with an error in a change of 13% (15% among films), against a bar of 10% and 69% for predicting no change", "least_change_taken_as_resolved": "17%"}}}, "atoms_in_the_cell": {"Hf": 31, "N": 28, "O": 32, "Y": 8}, "density_g_per_cm3": 8.845, "youngs_modulus_gpa": 151.627, "mean_coordination": 5.846, "mean_bond_length_angstrom": 2.184, "formation_energy_ev_per_atom": -2.768, "static_dielectric_constant": 22.227, "refractive_index": 2.405, "tauc_gap_ev": 3.364, "bulk_modulus_gpa": 138.398, "shear_modulus_gpa": 57.548, "electronic_dielectric_constant": 5.432, "hse06_gap_between_levels_at_gamma_ev": 3.651, "failures": [], "structure_from_the_learned_potential": {"cubic_cell_side_angstrom": 11.018, "positions_angstrom": {"Hf": [[8.681, 10.271, 5.279], [10.648, 4.904, 1.576], [6.056, 4.5, 8.033], [5.723, 7.269, 0.992], [4.979, 8.388, 3.843], [6.661, 10.065, 9.184], [0.847, 9.9, 4.511], [1.575, 9.181, 10.088], [10.106, 9.774, 1.888], [4.767, 2.281, 2.507], [6.877, 2.236, 4.893], [0.923, 6.763, 6.848], [2.864, 4.153, 7.547], [8.38, 4.423, 10.107], [1.159, 4.271, 4.27], [5.336, 2.248, 10.409], [4.134, 8.085, 7.362], [8.214, 1.984, 8.04], [5.845, 10.488, 6.057], [9.885, 9.52, 8.603], [3.391, 0.446, 4.646], [0.431, 1.417, 6.637], [0.736, 6.289, 9.839], [3.479, 4.491, 0.192], [9.011, 4.576, 6.116], [8.009, 7.61, 3.639], [4.491, 10.34, 0.298], [10.887, 7.059, 3.871], [0.641, 3.175, 9.469], [1.819, 1.142, 1.455], [9.771, 0.841, 10.602]], "N": [[1.914, 7.446, 10.943], [5.423, 0.812, 4.007], [5.038, 0.427, 9.49], [1.848, 0.127, 5.942], [4.835, 9.034, 1.96], [9.31, 6.267, 2.583], [8.21, 5.27, 8.121], [6.85, 9.253, 4.557], [6.243, 6.793, 2.981], [5.741, 3.613, 3.756], [2.476, 10.528, 0.465], [0.226, 7.874, 8.589], [10.889, 5.46, 5.455], [1.119, 5.831, 2.81], [7.431, 0.664, 6.492], [4.188, 4.087, 9.365], [0.934, 8.105, 5.383], [6.909, 3.048, 9.406], [5.997, 9.1, 7.577], [8.399, 0.202, 9.207], [3.058, 9.203, 8.649], [10.45, 9.731, 10.798], [9.668, 2.763, 9.559], [1.046, 4.974, 8.34], [1.84, 2.372, 7.975], [9.653, 9.016, 3.916], [5.581, 0.931, 1.098], [7.165, 5.974, 0.152]], "O": [[2.735, 4.29, 5.396], [1.337, 4.469, 0.018], [9.722, 2.725, 6.874], [9.023, 0.553, 1.42], [10.038, 5.756, 10.726], [9.061, 9.074, 6.821], [4.422, 0.817, 6.457], [5.354, 3.719, 1.013], [7.189, 3.395, 6.609], [2.912, 6.418, 7.076], [2.88, 1.818, 3.217], [8.114, 8.882, 1.701], [4.176, 9.159, 5.656], [8.189, 8.455, 9.248], [4.067, 6.221, 0.99], [8.517, 3.524, 4.326], [10.369, 0.287, 5.224], [0.394, 3.261, 2.464], [3.69, 6.903, 3.981], [5.859, 8.886, 10.604], [2.708, 9.924, 3.593], [3.244, 2.497, 0.726], [8.161, 6.4, 5.354], [4.728, 3.842, 6.736], [0.644, 1.665, 10.947], [0.352, 0.249, 2.663], [8.918, 3.788, 1.161], [0.031, 0.138, 8.305], [0.447, 2.575, 4.955], [8.105, 0.87, 3.887], [0.638, 8.583, 2.51], [5.579, 6.37, 7.159]], "Y": [[4.706, 5.222, 4.969], [3.117, 0.372, 8.06], [8.751, 7.519, 0.098], [9.97, 1.914, 3.442], [7.589, 7.387, 7.309], [7.276, 4.715, 2.315], [2.531, 7.63, 2.101], [6.899, 10.737, 2.457]]}}, "structure_relaxed_by_dft": {"cubic_cell_side_angstrom": 11.03, "positions_angstrom": {"Hf": [[8.692, 10.29, 5.276], [10.65, 4.889, 1.569], [6.067, 4.517, 8.031], [5.729, 7.289, 0.994], [4.954, 8.413, 3.85], [6.666, 10.069, 9.193], [0.835, 9.892, 4.511], [1.573, 9.21, 10.107], [10.116, 9.77, 1.89], [4.751, 2.275, 2.509], [6.904, 2.253, 4.909], [0.938, 6.773, 6.874], [2.88, 4.156, 7.522], [8.385, 4.437, 10.119], [1.166, 4.261, 4.276], [5.355, 2.268, 10.412], [4.138, 8.11, 7.354], [8.225, 1.995, 8.051], [5.856, 10.521, 6.063], [9.903, 9.53, 8.602], [3.394, 0.399, 4.667], [0.435, 1.413, 6.644], [0.75, 6.293, 9.869], [3.496, 4.492, 0.185], [9.043, 4.579, 6.125], [8.004, 7.627, 3.627], [4.499, 10.358, 0.307], [10.868, 7.036, 3.905], [0.636, 3.176, 9.471], [1.795, 1.157, 1.454], [9.768, 0.843, 10.609]], "N": [[1.9, 7.487, 10.976], [5.423, 0.817, 4.029], [5.053, 0.432, 9.514], [1.842, 0.107, 5.947], [4.845, 9.052, 1.957], [9.309, 6.263, 2.573], [8.233, 5.293, 8.126], [6.845, 9.269, 4.55], [6.22, 6.791, 3.005], [5.768, 3.605, 3.747], [2.486, 10.58, 0.437], [0.22, 7.877, 8.619], [10.937, 5.444, 5.479], [1.098, 5.824, 2.817], [7.447, 0.676, 6.482], [4.208, 4.07, 9.366], [0.89, 8.104, 5.395], [6.924, 3.073, 9.407], [6.0, 9.115, 7.58], [8.406, 0.21, 9.204], [3.034, 9.209, 8.629], [10.458, 9.748, 10.815], [9.669, 2.775, 9.563], [1.087, 4.993, 8.348], [1.844, 2.383, 7.971], [9.645, 9.035, 3.915], [5.576, 0.937, 1.109], [7.173, 5.99, 0.156]], "O": [[2.759, 4.287, 5.383], [1.344, 4.487, 0.009], [9.755, 2.738, 6.898], [9.033, 0.527, 1.422], [10.051, 5.756, 10.745], [9.072, 9.1, 6.826], [4.418, 0.824, 6.476], [5.356, 3.721, 1.004], [7.214, 3.406, 6.626], [2.937, 6.428, 7.064], [2.88, 1.753, 3.215], [8.111, 8.858, 1.708], [4.179, 9.216, 5.659], [8.199, 8.482, 9.254], [4.07, 6.232, 0.976], [8.551, 3.522, 4.347], [10.382, 0.289, 5.239], [0.394, 3.243, 2.468], [3.677, 6.911, 4.005], [5.861, 8.892, 10.618], [2.717, 9.873, 3.609], [3.234, 2.53, 0.775], [8.241, 6.425, 5.347], [4.758, 3.869, 6.722], [0.628, 1.688, 10.954], [0.353, 0.225, 2.662], [8.917, 3.783, 1.16], [0.029, 0.155, 8.347], [0.454, 2.567, 4.967], [8.111, 0.873, 3.891], [0.614, 8.568, 2.534], [5.608, 6.389, 7.156]], "Y": [[4.74, 5.24, 4.952], [3.122, 0.379, 8.084], [8.768, 7.53, 0.082], [9.989, 1.898, 3.461], [7.612, 7.401, 7.307], [7.278, 4.72, 2.311], [2.503, 7.615, 2.123], [6.903, 10.749, 2.468]]}}, "run_times": ["melt and quench on the learned potential PET-MAD-S 1.6 (with VASP's single points, to correct its pressure), 5 runs (99 to 104 atoms): 6,372 to 11,958 s each on 4 vCPUs (AMD EPYC).", "r²SCAN+rVV10 relaxation in VASP, 6 runs (99 to 104 atoms): 289 to 849 s each on 16 vCPUs (AMD EPYC, Intel Xeon).", "r²SCAN response to a field in VASP, 4 runs (99 to 104 atoms): 1,020 to 3,837 s each on 16 vCPUs (AMD EPYC, Intel Xeon).", "r²SCAN+rVV10 force constants in VASP, 4 runs (99 to 104 atoms): 550 to 1,781 s each on 16 vCPUs (AMD EPYC, Intel Xeon).", "r²SCAN+rVV10 elastic constants in VASP, 6 runs (99 to 104 atoms): 913 to 2,178 s each on 16 vCPUs (AMD EPYC, Intel Xeon).", "HSE06 levels in VASP, 4 runs (99 to 104 atoms): 260 to 410 s each on 16 vCPUs (AMD EPYC, Intel Xeon).", "r²SCAN optical spectrum in VASP, 4 runs (99 to 104 atoms): 723 to 1,056 s each on 16 vCPUs (AMD EPYC, Intel Xeon).", "melt and quench on the learned potential PET-MAD-S 1.6 (99 atoms): 3,695 s on 4 vCPUs (Intel Xeon)."]}